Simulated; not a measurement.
{"formula": "LaPd2In", "space_group": "P6_3/mmc", "property": "vacancy", "of": {"defect": "In vacancy", "ends_as": "Pd on In's site beside a vacancy of Pd", "charge": 0}, "method": {"name": "r²SCAN supercell, relaxed in a fixed cell", "program": "dft", "known_error": "In 25 pure metals the vacancy's energy was 0.3 eV from the measured one on average and up to 1.1 eV off; no alloy or metallic compound was checked, and of magnetic compounds only two oxides, whose O vacancies were 0.3 and 0.9 eV too high."}, "notes": ["It is in a supercell of 48 atoms that repeats every 9.3 Å.", "In the compound the chemical potential of In is at most its element's, and wherever it is lower, the vacancy costs less by as much."], "values": {"formation_energy_with_its_atom_put_in_its_element_eV": 1.98, "the_same_with_no_atom_moved_eV": 2.38, "element_as": "tetragonal In (space group I4/mmm)", "change_of_net_moment_muB": 0.0}, "structure": {"cell": {"a": 4.661, "c": 9.4}, "sites": [["La", "2c", "1/3", "2/3", 0.25], ["Pd", "4f", "1/3", "2/3", 0.5762], ["In", "2a", 0, 0, 0]], "relaxed_in": "r²SCAN", "starting_structure": "a measured one from the Crystallography Open Database"}, "ground_state": {"method": "r²SCAN", "program": "dft", "energy_above_hull_meV_per_atom": 0, "magnetic_order": "none"}, "notes_on_the_results": {"notes": ["Relaxing moves the nearest atoms: 6 Pd by between 2.69 Å inwards and 0.05 Å outwards. One Pd atom moves into the empty site and leaves its own, so the defect is an antisite beside a vacancy of Pd. The distances that shorten by 0.4 Å or more, to under 3.6 Å, are 2 La–Pd from 5.58 to 3.49 Å, 2 Pd–Pd from 4.66 to 2.79 Å, 1 Pd–Pd from 5.57 to 2.82 Å and 1 La–Pd from 5.62 to 3.58 Å.", "A learned potential (PET-OMat) gave DFT its first guess, and found no other low minimum by pushing the atoms around this vacancy. The potential also relaxed nearby atoms of other elements into the empty site. Only its lowest result was a further starting structure for DFT, with one Pd moved in from 2.8 Å away. That led to the lowest form. A form with the site still empty could persist behind a barrier, which wasn't calculated. Such a search can miss a still lower form. Also relaxed: the same site from its first guess, 0.32 eV higher (its largest move is In's 0.08 Å)."]}, "run_times": {"this_property": ["The learned potential PET-OMat, relaxations of a supercell with a vacancy (47 atoms, 1 defect position): 26 s on 16 vCPUs (AMD EPYC).", "r²SCAN relaxation in a fixed cell (47 atoms, 18 k-points, 4 steps): 39 s on 16 vCPUs (AMD EPYC).", "r²SCAN single point, 4 runs (47 atoms): from 24 s (18 k-points) to 2.7 min (150 k-points) on 16 vCPUs (AMD EPYC), summing to 5.0 min.", "r²SCAN single point, 2 runs (8 atoms): 8 s (108 k-points) and 90 s (900 k-points) on 4 vCPUs (AMD EPYC).", "r²SCAN relaxation in a fixed cell, 2 runs (18 k-points, 4 steps): 70 s (47 atoms) and 2.5 min (48 atoms) on 16 vCPUs (Intel Xeon).", "r²SCAN single point, 2 runs (47 atoms, 18 k-points, spin-polarised): 6.5 to 9.0 min each on 4 vCPUs (Intel Xeon).", "r²SCAN single point (47 atoms, 150 k-points): 9.1 min on 16 vCPUs (Intel Xeon).", "Together these used 6.1 vCPU-hours.", "Its runs, timed or not, include those on the perfect crystal, but not any shared ones behind its element's energy.", "Besides those, the learned potential PET-OMat, relaxations with an atom of another element moved into the empty site: 5 min on 16 vCPUs (AMD EPYC), for 64 vacancies at once."]}}